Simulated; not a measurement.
{"series": "Capture at the levels of Ca_Al–v_N in wurtzite AlN", "what_changes": "the charge", "about": "These values are gathered from the members' own records, and the series may have further members that aren't given here. A pair of members is compared in the methods that have both. The methods disagree on it if two put it in opposite orders, each by more than any stated margin, and it's otherwise too close to tell if one is within that margin. Signs are counted likewise. A percentage is null where the mean size is within the margin. Agreement between methods doesn't show that they're right.", "quantities": [{"quantity": "the level above the valence band, in eV", "methods_and_checks": ["DFT, in supercells of 120 to 224 sites, with the screened hybrid HSE06, r²SCAN with 1/ε∞ of exact exchange (DD-r²SCAN), the middle-range hybrid HISS and plain r²SCAN. Each has its own band edges and its own curves, along the line between the two charges' minima. A small v is a vacancy. HSE06's levels passed their lab check, missing 55 measured ones, mostly in Si, Ge and GaN, by 0.13 eV on average (10% of the gap), while HISS's and r²SCAN's failed it. HSE06's differences within a host missed by 0.14 eV, nearly their own mean size, its only three in oxides were about 0.4 eV too shallow, and no gate oxide or silicon nitride was checked."], "members": [{"member": "(+2/+1)", "HSE06": 1.48, "DD-r²SCAN": 1.9, "HISS": 1.92, "r²SCAN": 0.82}, {"member": "(+1/0)", "HSE06": 1.73, "DD-r²SCAN": 2.33, "HISS": 2.27, "r²SCAN": 1.27}, {"member": "(0/-1)", "HSE06": 4.6, "DD-r²SCAN": 5.11, "HISS": 5.18, "r²SCAN": 3.99}, {"member": "(-1/-2)", "note": "Its own record has further notes.", "HSE06": 5.21, "DD-r²SCAN": 5.87, "HISS": 5.84, "r²SCAN": 4.71}], "agreement": {"margin": 0.03, "all methods": {"on_each_member's_sign": {"agree": 4, "disagree": 0}, "on_each_pair's_order": {"agree": 6, "disagree": 0}}, "DD-r²SCAN against HSE06": {"on_each_member's_sign": {"agree": 4, "disagree": 0}, "on_each_pair's_order": {"agree": 6, "disagree": 0}, "mean_difference": 0.548, "mean_absolute_difference_as_percent_of_the_mean_size": 16.8, "mean_absolute_difference_in_changes_between_members_as_percent_of_their_mean_size": 5.8}, "HISS against HSE06": {"on_each_member's_sign": {"agree": 4, "disagree": 0}, "on_each_pair's_order": {"agree": 6, "disagree": 0}, "mean_difference": 0.547, "mean_absolute_difference_as_percent_of_the_mean_size": 16.8, "mean_absolute_difference_in_changes_between_members_as_percent_of_their_mean_size": 4.3}, "r²SCAN against HSE06": {"on_each_member's_sign": {"agree": 4, "disagree": 0}, "on_each_pair's_order": {"agree": 6, "disagree": 0}, "mean_difference": -0.557, "mean_absolute_difference_as_percent_of_the_mean_size": 17.1, "mean_absolute_difference_in_changes_between_members_as_percent_of_their_mean_size": 5.0}}}, {"quantity": "the mean of the two charges' relaxation energies, in eV", "methods_and_checks": ["DFT, in supercells of 120 to 224 sites, with the screened hybrid HSE06, r²SCAN with 1/ε∞ of exact exchange (DD-r²SCAN), the middle-range hybrid HISS and plain r²SCAN. Each has its own band edges and its own curves, along the line between the two charges' minima. A small v is a vacancy. These missed their lab check: 20 in HSE06, mostly in GaN, were too large by 0.17 eV on average (53% of their mean), as an offset and not a factor, though changes within a host were good to 28%."], "members": [{"member": "(+2/+1)", "HSE06": 1.16, "DD-r²SCAN": 1.2, "HISS": 1.25, "r²SCAN": 1.09}, {"member": "(+1/0)", "HSE06": 1.24, "DD-r²SCAN": 1.3, "HISS": 1.34, "r²SCAN": 1.19}, {"member": "(0/-1)", "HSE06": 0.8, "DD-r²SCAN": 0.85, "HISS": 0.87, "r²SCAN": 0.79}, {"member": "(-1/-2)", "note": "Its own record has further notes.", "HSE06": 0.72, "DD-r²SCAN": 0.75, "HISS": 0.78, "r²SCAN": 0.71}], "agreement": {"margin": 0.03, "all methods": {"on_each_member's_sign": {"agree": 4, "disagree": 0}, "on_each_pair's_order": {"agree": 6, "disagree": 0}}, "DD-r²SCAN against HSE06": {"on_each_member's_sign": {"agree": 4, "disagree": 0}, "on_each_pair's_order": {"agree": 6, "disagree": 0}, "mean_difference": 0.045, "mean_absolute_difference_as_percent_of_the_mean_size": 4.6, "mean_absolute_difference_in_changes_between_members_as_percent_of_their_mean_size": 5.2}, "HISS against HSE06": {"on_each_member's_sign": {"agree": 4, "disagree": 0}, "on_each_pair's_order": {"agree": 6, "disagree": 0}, "mean_difference": 0.08, "mean_absolute_difference_as_percent_of_the_mean_size": 8.2, "mean_absolute_difference_in_changes_between_members_as_percent_of_their_mean_size": 7.3}, "r²SCAN against HSE06": {"on_each_member's_sign": {"agree": 4, "disagree": 0}, "on_each_pair's_order": {"agree": 6, "disagree": 0}, "mean_difference": -0.035, "mean_absolute_difference_as_percent_of_the_mean_size": 3.6, "mean_absolute_difference_in_changes_between_members_as_percent_of_their_mean_size": 11.5}}}, {"quantity": "the classical barrier to capturing an electron, in eV, where the level is in the gap and the curves give one under 2.5", "methods_and_checks": ["DFT, in supercells of 120 to 224 sites, with the screened hybrid HSE06, r²SCAN with 1/ε∞ of exact exchange (DD-r²SCAN), the middle-range hybrid HISS and plain r²SCAN. Each has its own band edges and its own curves, along the line between the two charges' minima. A small v is a vacancy. These missed their lab check: half of 16 in HSE06 were 0.12 to 2.3 eV where the measured activation energy is under 0.09, so a high one doesn't show that the real capture is slow."], "members": [{"member": "(+2/+1)"}, {"member": "(+1/0)", "note": "HSE06's is over 2.5."}, {"member": "(0/-1)", "note": "HSE06's, DD-r²SCAN's, HISS's and r²SCAN's rest on an extended curve.", "HSE06": 0.01, "r²SCAN": 0.0}, {"member": "(-1/-2)", "note": "Its own record has further notes.", "HSE06": 0.04, "DD-r²SCAN": 0.0, "HISS": 0.0, "r²SCAN": 0.09}]}, {"quantity": "the classical barrier to capturing a hole, in eV, where the level is in the gap and the curves give one under 2.5", "methods_and_checks": ["DFT, in supercells of 120 to 224 sites, with the screened hybrid HSE06, r²SCAN with 1/ε∞ of exact exchange (DD-r²SCAN), the middle-range hybrid HISS and plain r²SCAN. Each has its own band edges and its own curves, along the line between the two charges' minima. A small v is a vacancy. These missed their lab check: half of 16 in HSE06 were 0.12 to 2.3 eV where the measured activation energy is under 0.09, so a high one doesn't show that the real capture is slow."], "members": [{"member": "(+2/+1)", "HSE06": 0.04, "r²SCAN": 0.01}, {"member": "(+1/0)", "note": "DD-r²SCAN's and r²SCAN's rest on an extended curve.", "r²SCAN": 0.01}, {"member": "(0/-1)", "note": "HSE06's is over 2.5."}, {"member": "(-1/-2)", "note": "Its own record has further notes. HSE06's is over 2.5."}]}]}